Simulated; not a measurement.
{"formula": "BaCuInSe3", "space_group": "Cmcm", "property": "band gap under pressure", "method": {"name": "r²SCAN+rVV10, from cells of slightly less and more volume with the shape and atoms relaxed, at 0 K", "program": "dft", "known_error": "In our tests of r²SCAN on nine mostly stiff crystals without moments, the gap's dE/d ln V was on average 1.0 eV from the measured one and its dE/dP 7 meV per GPa, though a soft crystal's error per GPa can be many times that."}, "notes": ["The remaining notes are on the crystal's structure and ground state.", "r²SCAN+rVV10 puts Cu's and Ag's filled d levels too high, so such a compound's gap is typically 0.6 to 1.1 eV too narrow, and can close."], "structure": {"cell": {"a": 4.119, "b": 13.464, "c": 10.62}, "sites": [["Ba", "4c", 0, 0.2519, 0.25], ["Cu", "4c", 0, 0.541, 0.25], ["In", "4a", 0, 0, 0], ["Se", "4c", 0, 0.9384, 0.25], ["Se", "8f", 0, 0.3663, 0.5507]], "relaxed_in": "r²SCAN+rVV10", "starting_structure": "a calculated one from the Open Quantum Materials Database"}, "values": {"gap_slope_with_pressure_meV_per_GPa": 46.9, "gap_slope_with_log_volume_eV": -2.42, "least_direct_gap_slope_with_log_volume_eV": -2.42, "hydrostatic_bulk_modulus_GPa": 51.5}, "ground_state": {"method": "r²SCAN+rVV10", "program": "dft", "energy_above_hull_meV_per_atom": 48, "band_gap_eV": 0.26, "magnetic_order": "none"}, "notes_on_the_results": {"notes": ["With 1% less and more volume (steps of 0.01 in ln V), and the shape and atoms relaxed, the pressure changes by +0.53 and −0.50 GPa, which is a bulk modulus of 51.5 GPa. Each 1% of volume changes a by 0.24%, b by 0.45% and c by 0.31%.", "The r²SCAN+rVV10 gap changes by +24 meV when squeezed and by −24 meV when stretched, so dE/d ln V is −2.42 eV and dE/dP is 46.9 meV per GPa.", "The gap stays direct, so the least direct gap has nearly the same slope."]}, "run_times": {"this_property": ["r²SCAN+rVV10 relaxation in a fixed cell, 6 runs (12 atoms, 144 k-points): from 10 s (1 step) to 24 s (4 steps) on 16 vCPUs, summing to 1.7 min.", "r²SCAN+rVV10 single point with band energies, 3 runs (12 atoms, 96 k-points, bands at 99 k-points): 11 to 19 s each on 16 vCPUs (AMD EPYC), summing to 43 s.", "Together these used 38 vCPU-minutes."]}}